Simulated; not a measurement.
{"material": "amorphous Sb₂₇Se₃₈Te₃₅", "nominal_atomic_percent": {"Sb": 27.0, "Se": 38.0, "Te": 35.0}, "how_its_cells_were_made": "A learned potential (a NEP) cooled 6 melts of about 100 atoms (starting temperature 1200 K) at 0.7 K/ps, under 0.3 GPa, and another, PET-MAD, annealed them. VASP, in r²SCAN+rVV10 without spin, then relaxed each glass's atoms and volume at 0 K. The melts were cooled under a load, which was chosen to bring six trial glasses near their measured densities. So fast a quench leaves more disorder than a real glass has, and the composition may really crystallise or unmix.", "cell": "Number 4 of 6. One cell's values scatter about the glass's.", "atoms_in_the_cell": {"Sb": 28, "Se": 39, "Te": 36}, "structure": {"method": "A learned potential's quench, last relaxed in r²SCAN+rVV10 by our DFT code.", "cubic_cell_side_angstrom": 14.981, "positions_angstrom": {"Sb": [[1.46, 6.27, 3.3], [12.41, 1.61, 14.44], [7.42, 13.7, 2.63], [0.45, 9.35, 0.88], [7.56, 2.58, 4.41], [8.27, 2.07, 13.92], [9.94, 10.48, 2.12], [4.2, 1.14, 3.12], [7.62, 14.61, 7.39], [5.26, 3.47, 6.96], [14.03, 5.29, 13.07], [12.21, 13.14, 6.58], [9.79, 13.51, 14.64], [1.32, 12.38, 13.0], [9.94, 5.58, 14.24], [11.49, 13.64, 11.35], [12.18, 9.29, 7.5], [11.56, 7.07, 10.36], [0.98, 12.94, 9.12], [8.43, 6.24, 2.91], [12.23, 0.53, 3.38], [10.8, 2.72, 6.24], [6.87, 10.78, 14.87], [4.79, 11.34, 7.8], [8.59, 10.89, 7.34], [12.67, 10.28, 13.11], [2.2, 0.03, 6.3], [9.0, 3.8, 10.18]], "Se": [[6.91, 12.57, 5.92], [7.94, 4.34, 0.3], [13.42, 13.38, 4.3], [3.23, 10.05, 9.64], [12.43, 13.54, 13.78], [14.83, 13.86, 11.39], [9.14, 14.47, 12.02], [7.87, 3.32, 7.47], [10.45, 13.02, 2.25], [0.28, 12.57, 0.36], [6.94, 13.65, 0.07], [10.16, 3.16, 12.53], [10.24, 7.21, 1.4], [13.76, 7.79, 9.12], [5.71, 4.57, 4.65], [13.13, 2.19, 5.27], [9.61, 10.51, 14.46], [12.88, 9.71, 0.66], [3.98, 5.85, 2.09], [10.01, 1.13, 0.75], [4.83, 13.59, 3.39], [13.95, 0.95, 1.47], [13.9, 11.24, 7.39], [5.25, 1.06, 5.94], [6.91, 11.42, 11.94], [9.25, 7.88, 4.82], [6.77, 1.56, 2.11], [9.03, 12.87, 8.88], [12.16, 7.71, 12.85], [12.74, 4.65, 10.97], [10.58, 11.22, 5.65], [9.71, 3.96, 3.63], [0.28, 6.69, 1.03], [5.02, 3.2, 10.28], [7.34, 10.8, 2.63], [1.56, 14.78, 3.41], [14.86, 14.8, 7.66], [3.89, 9.71, 3.0], [4.01, 11.11, 14.75]], "Te": [[3.69, 6.74, 12.48], [11.06, 5.56, 7.51], [0.23, 2.63, 13.19], [2.62, 12.17, 6.22], [2.07, 8.77, 7.75], [4.46, 0.84, 13.16], [14.87, 5.36, 7.22], [12.97, 8.53, 4.31], [6.82, 5.67, 11.02], [1.58, 4.24, 9.49], [12.29, 4.38, 0.44], [2.07, 3.65, 0.12], [5.4, 8.8, 4.78], [0.41, 9.7, 3.73], [1.25, 3.42, 3.33], [3.89, 8.03, 0.84], [10.55, 9.94, 9.74], [1.4, 6.53, 10.97], [2.8, 0.78, 0.39], [6.44, 7.76, 14.55], [2.57, 12.94, 1.75], [12.78, 1.08, 10.48], [5.28, 13.61, 9.5], [0.37, 9.86, 12.23], [7.09, 1.71, 10.63], [2.95, 0.1, 9.24], [8.48, 7.68, 12.1], [1.85, 3.61, 6.09], [4.03, 3.72, 12.8], [4.4, 12.15, 12.4], [8.56, 6.11, 6.63], [13.56, 5.84, 4.51], [10.55, 1.39, 8.89], [6.55, 9.17, 10.71], [3.88, 7.15, 6.42], [9.56, 0.19, 5.25]]}}, "density": {"method": "The volume that VASP's r²SCAN+rVV10 gave after the learned potential's quench.", "known_error": "It was about 4% under the measured density in 32 chalcogenide glasses and films.", "g_per_cm3": 5.47}, "thermal_conductivity": {"method": "Calculated by the harmonic theory of Allen and Feldman, in r²SCAN+rVV10 without spin, by our plane-wave PAW DFT code. That relaxed the cell's atoms again at its volume, to 0.003 eV/Å, and found its force constants by perturbation theory, at 300 eV and Γ. They were interpolated to 4×4×4 wavevectors. The long-ranged forces of the Born charges are left out in this cell, where the filled and empty levels at that k-point, which may be a defect's, lie within 0.5 eV, and the levels there are smeared by 0.05 eV. A mode's diffusivity sums its couplings to the others by the heat flux, and we gave that sum's delta function a Gaussian's standard deviation of 0.29 meV, which is four spacings of the lower half of the modes. The modes have Bose–Einstein statistics, and the structure is frozen at every temperature. Anharmonicity, the long free paths of sound waves, any electrons' heat and a film's interfaces are left out.", "known_error": "It usually reads low, and it failed its check on changes. For about 35 chalcogenide glasses and films at room temperature, it gave a median of about 0.75 of the measured value, and 0.6 to 1.15 for eight in ten. Most bulk selenides read about 0.7, as did Ge₂Sb₂Te₅, the best-measured film, while one laboratory's films and two Te-rich glasses mostly read high. It followed the changes among bulk Ge–Ga–Se glasses, but among like tellurides it did worse than assuming none. Other temperatures are unchecked, and many such glasses soften or crystallise below 600 K.", "at_300_k_w_per_m_k": 0.161, "along_x_y_and_z_at_300_k_w_per_m_k": [0.156, 0.154, 0.175], "by_temperature_w_per_m_k": {"100 K": 0.149, "150 K": 0.156, "200 K": 0.159, "250 K": 0.161, "300 K": 0.161, "400 K": 0.162, "500 K": 0.162, "600 K": 0.163}}, "run_times": ["r²SCAN+rVV10 relaxation, perturbation theory and Allen–Feldman sums in our DFT code (103 atoms): 2,939 s on 16 vCPUs (AMD EPYC)."]}